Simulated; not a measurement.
{"film": "amorphous In–Ga–Zn oxide (In:Ga:Zn = 2:1:1)", "defect": "two H in an oxygen vacancy", "method": "Plane-wave PAW DFT in VASP 6.6.1, with the potentials In_d, Ga_d_GW, Zn, O and H, at 450 eV, in a periodic amorphous cell of about 72 metal atoms, made self-consistent at the one k-point (¼, ¼, ¼). Each run begins with a rough one in PBEsol, which in a charged cell gives a BRMIX warning, as it starts from neutral atoms. Every run is a single point at a structure that r²SCAN relaxed in our DFT code, in a cell that a learned potential had quenched. A defect's structure is a minimum from a search about one site. It needn't be the lowest there, nor its charge the stable one. The cell has one defect for about 100 O, and a uniform background cancels any charge. Its O are matched to the perfect film's by the least movement, which also names any vacant site, and a distance from the defect is from the nearest of that site and its H. r²SCAN and LAK are meta-GGAs, and HSE06 is a screened hybrid. A hyperfine coupling, as ESR or ENDOR sees it, is between the cell's one unpaired electron and a nucleus, with the atoms at rest, scalar relativity and no spin–orbit coupling. It has an isotropic (Fermi contact) part and a dipolar one, and its principal values include both. The core's polarisation is included for O, and left out for the metals. The nuclear g-factors are 5.586 for ¹H, −0.758 for ¹⁷O, 1.231 for ¹¹⁵In, 1.344 for ⁶⁹Ga and 0.350 for ⁶⁷Zn, from PySCF's table. An atom's spin is that within its own sphere, so the atoms' spins add up to less than one, and H's small sphere holds only about 37% of a neutral H atom's. The spread is the share of the atoms over which the spin lies, by the participation ratio of their spins' sizes. The pattern's standard deviation is that in field of all the ESR lines together, resolved splittings included, from the couplings of all the cell's In, Ga and H, taken as those isotopes, over all directions, at a g of 2 and in a much greater field. It isn't one line's width, and where one nucleus gives most of it, ESR may see separate lines. In, Ga and Zn count as bonded to O within 2.65, 2.35 and 2.5 Å, and to H within 2.45, 2.2 and 2.25, and H to O within 1.3.", "film's_making": "The film is modelled by 8 cubic, periodic and stoichiometric cells of 171 atoms, with no surface and no hydrogen of their own. A learned potential cooled each from a melt, at 10 K/ps from 1,900 to 700 K, at no pressure. r²SCAN relaxed the cells to zero pressure, though a cube keeps a shear stress of about 1 GPa, and aged them: it put a vacancy (neutral, and +2) or a proton at each O, or a hydride beside each metal atom, relaxed, undid that and relaxed again, and kept any form that was over 0.04 eV lower with no O–O or metal–metal bond. A wider search can still find lower ones. A sputtered or ALD film isn't made so, and its structure may differ.", "known_errors": "Such a form is almost never the stable one, and many sites have none. Of about 2,100, 99% lay over the mean of the two neighbouring charges in HSE06, and a neutral H atom by 1.7 to 3.2 eV. In eight small radicals in r²SCAN, each element's largest principal values were on average within 3% of those of PySCF with all electrons. In another, whose spin lies in a p orbital of O, r²SCAN's isotropic part there was 50% too large, and HSE06's 4%. At a Zn with spin in its d shell, the core's term that is left out can exceed the isotropic coupling. In six defects' cells in r²SCAN, four k-points moved the largest isotropic coupling by at most 3%, though in three the gap closed, so a larger cell, which wasn't tried, might not hold the electron so. LAK's and HSE06's values are at r²SCAN's structure, and would differ at their own. No second code has repeated a film.", "lab_check": "Against the largest principal values at ten nuclei, of interstitial Zn in ZnSe, H in CaF₂, muonium in MgO and the radicals ZnH, GaO and InO, HSE06's median miss was 5%, with eight within 30%, which passes our bars of 15% and three quarters. r²SCAN's was 5%, and LAK's 6%. But the only Ga and In among them, in GaO and InO, were 46 and 68% too small in HSE06, 30 and 44% in r²SCAN, and 10 and 12% in LAK. We found no measured coupling of a vacancy, or in a film.", "series": "Hyperfine couplings: pairs of H in oxygen vacancies in amorphous In–Ga–Zn oxide (In:Ga:Zn = 2:1:1)", "cell": {"name": "cell 3, site 146", "atoms_with_no_defect": "In36 Ga18 Zn18 O99", "side_Å": 13.0, "film's_density_g/cm³": 6.1}, "charge": "+1", "hydrogen_is": "two H on metals", "metals_about_the_vacant_site_in_the_perfect_film": "InGaZn", "about_this_form": ["This form is a minimum in r²SCAN, but not in HSE06. Relaxing it in HSE06 in our DFT code led to another structure, with a move of 1.4 Å and a formation energy about 2.5 eV lower, whose highest electron lies in the conduction band. All values here, HSE06's included, are at r²SCAN's structure."], "electrons": "one fewer than O²⁻, OH⁻, H⁻ and H₂ need, as with a neutral H atom or a hole on O", "energy_over_the_mean_of_the_two_neighbouring_charges'_forms_in_HSE06_in_dft,_which_is_positive_if_this_form_is_never_the_stable_one_eV": 2.44, "spin's_spread": {"r²SCAN": 0.056, "LAK": 0.056, "HSE06": 0.049}, "atom_with_the_most_spin_in_its_sphere": {"r²SCAN": "H 171", "LAK": "H 171", "HSE06": "H 171"}, "nuclei,_which_are_any_H_and_the_atoms_with_the_most_spin_or_contact_density": [{"nucleus": "¹H of atom 171", "neighbours_(and_how_many_O_each_metal_has)": "Zn at 1.63 Å (3 O), In at 2.09 Å (5 O); nearest O at 2.24 and 2.50 Å; H at 1.94 Å", "spin_in_s,_p_and_d": {"r²SCAN": "0.164 0.000 0.000", "LAK": "0.166 0.000 0.000", "HSE06": "0.184 0.000 0.000"}, "isotropic_coupling_MHz": {"r²SCAN": 645, "LAK": 645, "HSE06": 707}, "principal_values_MHz": {"r²SCAN": [640, 647, 648], "LAK": [639, 647, 648], "HSE06": [702, 709, 711]}}, {"nucleus": "¹H of atom 170", "neighbours_(and_how_many_O_each_metal_has)": "Zn at 1.68 Å (3 O), Ga at 1.70 Å (4 O); nearest O at 2.44 and 2.52 Å; H at 1.94 Å", "spin_in_s,_p_and_d": {"r²SCAN": "0.098 0.001 0.000", "LAK": "0.100 0.001 0.000", "HSE06": "0.104 0.001 0.000"}, "isotropic_coupling_MHz": {"r²SCAN": 385, "LAK": 389, "HSE06": 400}, "principal_values_MHz": {"r²SCAN": [381, 383, 393], "LAK": [384, 386, 397], "HSE06": [395, 397, 408]}}, {"nucleus": "¹⁷O of atom 136", "neighbours_(and_how_many_O_each_metal_has)": "Ga at 1.87 Å (4 O), Zn at 1.96 Å (4 O), In at 2.20 Å (5 O); H at 2.24 Å", "from_the_defect_Å": 2.24, "in_the_perfect_film": "Ga at 1.85 Å (4 O), Zn at 1.93 Å (4 O), In at 2.19 Å (6 O)", "moved_from_there_Å": 0.15, "spin_in_s,_p_and_d": {"r²SCAN": "0.003 0.091 0.000", "LAK": "0.003 0.095 0.000", "HSE06": "0.003 0.092 0.000"}, "isotropic_coupling_MHz": {"r²SCAN": -24.5, "HSE06": -22.3}, "principal_values_MHz": {"r²SCAN": [-6.7, -6.9, -60.0], "LAK": [-11.5, -11.7, -63.9], "HSE06": [-4.1, -4.4, -58.5]}}, {"nucleus": "⁶⁷Zn of atom 64", "neighbours": "O at 1.92, 1.93 and 2.19 Å; H at 1.63 and 1.68 Å; nearest metal Zn at 2.80 Å", "from_the_defect_Å": 1.63, "in_the_perfect_film": "O at 1.86, 1.91, 1.98 and 2.11 Å; nearest metal Zn at 2.72 Å", "moved_from_there_Å": 0.31, "spin_in_s,_p_and_d": {"r²SCAN": "-0.008 0.006 0.083", "LAK": "-0.010 0.002 0.089", "HSE06": "-0.008 0.010 0.076"}, "isotropic_coupling_MHz": {"r²SCAN": -38.5, "LAK": -41.8, "HSE06": -39.9}, "principal_values_MHz": {"r²SCAN": [-22.1, -36.0, -57.5], "LAK": [-39.0, -61.8], "HSE06": [-22.7, -38.7, -58.3]}}, {"nucleus": "¹⁷O of atom 141", "neighbours_(and_how_many_O_each_metal_has)": "Ga at 2.08 Å (4 O), In at 2.10 Å (5 O), In at 2.14 Å (5 O), In at 2.35 Å (6 O)", "from_the_defect_Å": 2.44, "in_the_perfect_film": "Ga at 1.99 Å (5 O), In at 2.12 Å (5 O), In at 2.12 Å (5 O), In at 2.44 Å (6 O)", "moved_from_there_Å": 0.16, "spin_in_s,_p_and_d": {"r²SCAN": "0.003 0.060 0.000", "LAK": "0.003 0.062 0.000", "HSE06": "0.003 0.056 0.000"}, "isotropic_coupling_MHz": {"r²SCAN": -21.9, "HSE06": -19.7}, "principal_values_MHz": {"r²SCAN": [-10.2, -10.3, -45.0], "LAK": [-13.3, -13.6, -46.9], "HSE06": [-8.8, -8.9, -41.4]}}, {"nucleus": "⁶⁹Ga of atom 46", "neighbours": "O at 1.86, 1.87, 1.96 and 2.08 Å; H at 1.70 Å; nearest metal In at 3.08 Å", "from_the_defect_Å": 1.7, "in_the_perfect_film": "O at 1.84, 1.87, 1.92, 1.99 and 2.21 Å; nearest metal Zn at 2.94 Å", "moved_from_there_Å": 0.2, "spin_in_s,_p_and_d": {"r²SCAN": "0.012 0.027 0.014", "LAK": "0.012 0.027 0.014", "HSE06": "0.012 0.029 0.014"}, "isotropic_coupling_MHz": {"r²SCAN": 207, "LAK": 185, "HSE06": 196}, "principal_values_MHz": {"r²SCAN": [182, 186, 251], "LAK": [161, 164, 231], "HSE06": [171, 174, 243]}}, {"nucleus": "¹¹⁵In of atom 4", "neighbours": "O at 2.02, 2.13, 2.16, 2.18 and 2.20 Å; H at 2.09 Å; nearest metal Zn at 2.88 Å", "from_the_defect_Å": 2.09, "in_the_perfect_film": "O at 2.03, 2.14, 2.17, 2.19, 2.21 and 2.22 Å; nearest metal Zn at 3.03 Å", "moved_from_there_Å": 0.19, "spin_in_s,_p_and_d": {"r²SCAN": "-0.002 0.001 0.007", "LAK": "-0.002 0.001 0.007", "HSE06": "-0.003 0.001 0.008"}, "isotropic_coupling_MHz": {"r²SCAN": -53.5, "LAK": -40.4, "HSE06": -75.3}, "principal_values_MHz": {"r²SCAN": [-37.9, -59.8, -62.8], "LAK": [-24.5, -46.7, -50.0], "HSE06": [-57.4, -82.6, -85.7]}}, {"nucleus": "⁶⁹Ga of atom 42", "neighbours": "O at 1.83, 1.87, 1.87 and 1.92 Å; nearest metal In at 2.94 Å", "from_the_defect_Å": 2.84, "in_the_perfect_film": "O at 1.83, 1.85, 1.88 and 1.92 Å; nearest metal In at 2.97 Å", "moved_from_there_Å": 0.12, "spin_in_s,_p_and_d": {"r²SCAN": "-0.002 -0.002 0.001", "LAK": "-0.002 -0.003 0.001", "HSE06": "-0.001 -0.002 0.001"}, "isotropic_coupling_MHz": {"r²SCAN": -28.2, "LAK": -36.2, "HSE06": -25.9}, "principal_values_MHz": {"r²SCAN": [-27.6, -28.1, -28.8], "LAK": [-35.6, -36.4, -36.7], "HSE06": [-25.4, -26.0, -26.3]}}], "ESR_pattern's_standard_deviation_mT": {"whole": {"r²SCAN": 17.3, "LAK": 16.7, "HSE06": 18.7}, "without_the_nucleus_that_adds_most": {"r²SCAN": 12.9, "LAK": 12.1, "HSE06": 13.9}}, "run_times": ["r²SCAN single point with spin, and hyperfine couplings, in VASP (172 atoms): 2,584 s on 16 vCPUs (AMD EPYC).", "LAK single point with spin, and hyperfine couplings, in VASP (172 atoms): 2,710 s on 16 vCPUs (Intel Xeon).", "HSE06 single point with spin, and hyperfine couplings, in VASP (172 atoms): 3,553 s on 32 vCPUs (AMD EPYC)."]}